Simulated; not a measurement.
{"series": "Core levels of the products of the adsorption of the compounds MF3 on bare Mo(110)", "what_changes": "the central atom M", "about": "These values are gathered from the members' own records, and the series may have further members that aren't given here. A pair of members is compared in the methods that have both. The methods disagree on it if two put it in opposite orders, each by more than any stated margin, and it's otherwise too close to tell if one is within that margin. Signs are counted likewise. A percentage is null where the mean size is within the margin. Agreement between methods doesn't show that they're right.", "quantities": [{"quantity": "F 1s binding energy from the Fermi level, in eV", "methods_and_checks": ["Plane-wave PAW DFT in VASP 6.6.1, as the difference of total energies with and without a core hole, corrected on a surface for the hole's periodic images. Each functional takes the same structure, which r²SCAN+rVV10 in our DFT code relaxed, mostly from a learned potential's proposal. Each element's binding energies are tied to one measured line, so the functionals' agreement on their size shows little, and it's their changes between members that test them. The runs have a frozen core, and on our test molecules r²SCAN's 2p shifts of Al, Si, P and S were on average 6 to 7% larger than all-electron PySCF's, by up to 0.6 eV, and some metals' were off by as large a share or more. A small shift whose initial- and final-state parts nearly cancel can be off by a larger one. A member with unlike atoms of an element gives the sort that its note names. Unless the quantity names an element, that atom can be of another element from one member to the next, as the one that binds comes first. Outside metals each face has its own zero, its vacuum level, so a change of binding energy between faces includes that of their potentials, and spectra wouldn't show it as it stands. Members can differ in their site and coverage, and their own records have the known errors."], "members": [{"member": "NF3", "note": "1s of F, bonded to 3 Mo of the surface; its sort is unchecked against measurements", "r²SCAN": 684.73, "RPBE": 684.68, "PBEsol": 684.8}, {"member": "ClF3", "note": "1s of F, bonded to 3 Mo of the surface; its sort is unchecked against measurements", "r²SCAN": 684.63, "RPBE": 684.59, "PBEsol": 684.72}], "agreement": {"margin": 0.1, "all methods": {"on_each_member's_sign": {"agree": 2, "disagree": 0}, "on_each_pair's_order": {"agree": 0, "disagree": 0, "too_close_to_tell": 1}}, "RPBE against r²SCAN": {"on_each_member's_sign": {"agree": 2, "disagree": 0}, "on_each_pair's_order": {"agree": 0, "disagree": 0, "too_close_to_tell": 1}, "mean_difference": -0.045, "mean_absolute_difference_as_percent_of_the_mean_size": 0.0, "mean_absolute_difference_in_changes_between_members_as_percent_of_their_mean_size": 10.0}, "PBEsol against r²SCAN": {"on_each_member's_sign": {"agree": 2, "disagree": 0}, "on_each_pair's_order": {"agree": 0, "disagree": 0, "too_close_to_tell": 1}, "mean_difference": 0.08, "mean_absolute_difference_as_percent_of_the_mean_size": 0.0, "mean_absolute_difference_in_changes_between_members_as_percent_of_their_mean_size": 20.0}}}, {"quantity": "shift of the named atom's line from the free molecule's, in eV", "methods_and_checks": ["Plane-wave PAW DFT in VASP 6.6.1, as the difference of total energies with and without a core hole, corrected on a surface for the hole's periodic images. Each functional takes the same structure, which r²SCAN+rVV10 in our DFT code relaxed, mostly from a learned potential's proposal. Each element's binding energies are tied to one measured line, so the functionals' agreement on their size shows little, and it's their changes between members that test them. The runs have a frozen core, and on our test molecules r²SCAN's 2p shifts of Al, Si, P and S were on average 6 to 7% larger than all-electron PySCF's, by up to 0.6 eV, and some metals' were off by as large a share or more. A small shift whose initial- and final-state parts nearly cancel can be off by a larger one. A member with unlike atoms of an element gives the sort that its note names. Unless the quantity names an element, that atom can be of another element from one member to the next, as the one that binds comes first. Outside metals each face has its own zero, its vacuum level, so a change of binding energy between faces includes that of their potentials, and spectra wouldn't show it as it stands. Members can differ in their site and coverage, and their own records have the known errors."], "members": [{"member": "NF3", "note": "1s of F, bonded to 3 Mo of the surface; counted from free NF3's F bonded to N; its sort is unchecked against measurements", "r²SCAN": -5.43, "RPBE": -5.47, "PBEsol": -5.23}, {"member": "ClF3", "note": "2p3/2 of Cl, bonded to 3 Mo of the surface; counted from free ClF3's Cl bonded to 3 F; its sort is unchecked against measurements", "r²SCAN": -8.76, "RPBE": -8.61, "PBEsol": -8.38}], "agreement": {"margin": 0.1, "all methods": {"on_each_member's_sign": {"agree": 2, "disagree": 0}, "on_each_pair's_order": {"agree": 1, "disagree": 0}}, "RPBE against r²SCAN": {"on_each_member's_sign": {"agree": 2, "disagree": 0}, "on_each_pair's_order": {"agree": 1, "disagree": 0}, "mean_difference": 0.055, "mean_absolute_difference_as_percent_of_the_mean_size": 1.3, "mean_absolute_difference_in_changes_between_members_as_percent_of_their_mean_size": 5.7}, "PBEsol against r²SCAN": {"on_each_member's_sign": {"agree": 2, "disagree": 0}, "on_each_pair's_order": {"agree": 1, "disagree": 0}, "mean_difference": 0.29, "mean_absolute_difference_as_percent_of_the_mean_size": 4.1, "mean_absolute_difference_in_changes_between_members_as_percent_of_their_mean_size": 5.4}}}, {"quantity": "shift from the substrate's own line, of a surface atom that the species has changed, in eV", "methods_and_checks": ["Plane-wave PAW DFT in VASP 6.6.1, as the difference of total energies with and without a core hole, corrected on a surface for the hole's periodic images. Each functional takes the same structure, which r²SCAN+rVV10 in our DFT code relaxed, mostly from a learned potential's proposal. Each element's binding energies are tied to one measured line, so the functionals' agreement on their size shows little, and it's their changes between members that test them. The runs have a frozen core, and on our test molecules r²SCAN's 2p shifts of Al, Si, P and S were on average 6 to 7% larger than all-electron PySCF's, by up to 0.6 eV, and some metals' were off by as large a share or more. A small shift whose initial- and final-state parts nearly cancel can be off by a larger one. A member with unlike atoms of an element gives the sort that its note names. Unless the quantity names an element, that atom can be of another element from one member to the next, as the one that binds comes first. Outside metals each face has its own zero, its vacuum level, so a change of binding energy between faces includes that of their potentials, and spectra wouldn't show it as it stands. Members can differ in their site and coverage, and their own records have the known errors."], "members": [{"member": "NF3", "note": "3d5/2 of surface Mo bonded to 10 Mo, and to N of the species; its sort is unchecked against measurements", "r²SCAN": 0.03, "RPBE": 0.0, "PBEsol": -0.01}, {"member": "ClF3", "note": "3d5/2 of surface Mo bonded to 10 Mo, and to F of the species; its sort is unchecked against measurements", "r²SCAN": -0.03, "RPBE": -0.05, "PBEsol": -0.05}], "agreement": {"margin": 0.1, "all methods": {"on_each_member's_sign": {"agree": 0, "disagree": 0, "too_close_to_tell": 2}, "on_each_pair's_order": {"agree": 0, "disagree": 0, "too_close_to_tell": 1}}, "RPBE against r²SCAN": {"on_each_member's_sign": {"agree": 0, "disagree": 0, "too_close_to_tell": 2}, "on_each_pair's_order": {"agree": 0, "disagree": 0, "too_close_to_tell": 1}, "mean_difference": -0.025, "mean_absolute_difference_as_percent_of_the_mean_size": null, "mean_absolute_difference_in_changes_between_members_as_percent_of_their_mean_size": null}, "PBEsol against r²SCAN": {"on_each_member's_sign": {"agree": 0, "disagree": 0, "too_close_to_tell": 2}, "on_each_pair's_order": {"agree": 0, "disagree": 0, "too_close_to_tell": 1}, "mean_difference": -0.03, "mean_absolute_difference_as_percent_of_the_mean_size": null, "mean_absolute_difference_in_changes_between_members_as_percent_of_their_mean_size": null}}}]}